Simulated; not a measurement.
{"step": "CCOH* → CCO* + H*", "face": "Ir(100)", "about": "Part of a network of reactions for the thermal atomic layer deposition of Ir on itself. The slab was cut from the crystal at rev-vdW-DF2's lattice (a = 3.859 Å), and is 7.7 Å thick, with its lowest 60% of atoms held. In rev-vdW-DF2 its surface energy is 22% above that of the lowest face that was tried, (111). In rev-vdW-DF2's tests of this slab with Cl, CO and an adatom, a finer k-mesh than the energies' moved an energy of adsorption by up to 0.009 eV (0.5%), a wider cell (where the site was the same) by 0.02 eV (0.9%), and more held layers by 0.06 eV (3.3%), where the percentages are of those energies' mean size. This face is as it was cut. A real clean Ir(100) takes on a denser, nearly hexagonal top layer, which many adsorbates undo, and which wasn't calculated.", "method": "Plane-wave PAW DFT in our DFT code. rev-vdW-DF2 made the structures and vibrations, from starts that learned potentials proposed, and r²SCAN+rVV10, optB88-vdW and RPBE are single points on those structures. optB88-vdW is close kin to rev-vdW-DF2, so their agreement shows little, and RPBE has no dispersion, so it binds large fragments too weakly. A star marks what is adsorbed. Each fragment is alone in its cell on a clean face, where a film that grows is crowded and rough. Energies are electronic, with no zero-point energy unless they say so. The slab is Ir80, with its lowest 48 atoms held, in a cell of 1.19 nm² by 25 Å, with a dipole correction. Its k-mesh is 2×2 shifted for structures and 3×3 shifted for energies, which are extrapolated from a Gaussian smearing of 0.2 eV. Each energy had a search for lower electronic states. rev-vdW-DF2's also tested for a magnet, and the other methods have spin only where it found one. Wavenumbers are with the slab held still, so by the reduced mass the stretch of a bond to one of its atoms is too low, by up to about half where that atom is much the lighter. Reactants and products are each at their lowest found, and apart, from runs that aren't among those timed here. Atoms count as bonded within 1.22 times the sum of their covalent radii plus 0.1 Å, and hollows of different stacking aren't told apart.", "search": "The learned potential PET-MAD began 18 scans and 40 guesses with the bonds half made, and refined the lowest, which it also tried at 24 other places. Another learned potential climbed from 32 copies of the lowest tops. DFT tried 2 of the lowest paths, and a lower one may exist. Moves between sites and conformers are taken to be faster than the step. One calculator jumped between all these structures, which is the likely cause of any warning on its trajectory's energy.", "known_errors": ["Against 15 barriers of small molecules on Ru, Rh, Ir and NiAl, derived from measurements (three are those of functionals that match molecular beams, one of them RPBE), the mean absolute error was 0.41 eV (46% of the mean size) in rev-vdW-DF2, 0.50 (55%) in r²SCAN+rVV10, 0.35 (39%) in optB88-vdW and 0.16 (18%) in RPBE. On average rev-vdW-DF2 put the 7 from the gas 0.56 eV (77%) too low, the 5 splittings on the surface 0.29 eV (31%) too low and the 3 recombinations 0.28 eV (22%) too high. In rev-vdW-DF2, 29 differences between them of over 0.2 eV (0.87 on average) were 58% off, and 86% had the right sign. So rev-vdW-DF2 missed our pass mark (0.2 eV and 25%, with differences under 50% off and 85% right in sign). RPBE met it. Trends between faces are barely tested. No measured case had a halogen, a precursor or a large ligand, or was on Mo or a silicide.", "A random 162 steps were searched again on PET-MAD alone, about three times as hard and from another seed. In rev-vdW-DF2 its top was over 0.1 eV lower (about 14% of a typical barrier) in 24, and that much higher in 11. Only 10 of the lower ones were converged saddles that lead to the products, and those were at most 0.5 eV lower.", "As a test of the program alone, VASP made r²SCAN+rVV10 single points on the same structures for 1099 steps of smaller fragments without spin. Its barriers differed from our DFT code's by a mean 0.004 eV (0.6% of their mean size), and by at most 0.03."], "outcome": "The top is a saddle that was converged on DFT's forces, with a negative curvature along its mode. DFT relaxations from its two sides gave the structures before and after it. Those could stop at 0.05 eV/Å, so either may be a shelf and no true minimum.", "top_above_the_reactants_eV": {"rev-vdW-DF2": 1.11, "r²SCAN+rVV10": 1.17, "optB88-vdW": 1.17, "RPBE": 1.19, "range": "0.08 eV, 7% of their mean size (0.06 eV without RPBE)"}, "reaction_energy_eV": {"rev-vdW-DF2": -0.44, "r²SCAN+rVV10": -0.48, "optB88-vdW": -0.46, "RPBE": -0.52, "range": "0.08 eV, 17% of their mean size (0.04 eV without RPBE)", "signs": "agree"}, "rates": {"about": "By transition-state theory, at kT/h over the highest in free energy of the top and the two sides, with no tunnelling, diffusion or count of equivalent paths. Where two fragments meet, a constant is per site, and is to be multiplied by both coverages. The adsorbate's atoms vibrate harmonically on a rigid slab, with imaginary modes and those under 50 cm⁻¹ raised to that, which understates the entropy of what is loosely bound.", "°C": [200, 300, 400], "forward": {"rev-vdW-DF2_zero_point_change_to_the_top_eV": -0.22, "rev-vdW-DF2_prefactor_over_the_top_at_300_°C_per_s": "1.2e+13", "log10_rate_constant_per_s": {"rev-vdW-DF2": [3.6, 5.3, 6.5], "r²SCAN+rVV10": [2.9, 4.7, 6.0], "optB88-vdW": [2.9, 4.8, 6.1], "RPBE": [2.7, 4.6, 5.9], "range": [0.9, 0.7, 0.6], "range_without_RPBE": [0.7, 0.6, 0.5]}}, "backward": {"rev-vdW-DF2_zero_point_change_to_the_top_eV": -0.11, "rev-vdW-DF2_prefactor_over_the_top_at_300_°C_per_s": "1.9e+12", "log10_rate_constant_per_s": {"rev-vdW-DF2": [-3.1, -0.4, 1.5], "r²SCAN+rVV10": [-4.3, -1.4, 0.7], "optB88-vdW": [-4.0, -1.2, 0.9], "RPBE": [-4.9, -1.9, 0.3], "range": [1.8, 1.5, 1.2], "range_without_RPBE": [1.2, 1.0, 0.8]}}}, "in_rev-vdW-DF2": {"apart": {"CCOH*": "C to 2 Ir (×2)", "CCO*": "C to 4 Ir", "H*": "H to 2 Ir"}, "along_the_path": {"before": {"eV_against_the_top_on_the_structures_mesh": -1.11, "parting_O3–H4_Å": 0.98, "bonded": "C to 2 Ir (×2)"}, "top": {"eV_against_the_top_on_the_structures_mesh": 0.0, "parting_O3–H4_Å": 1.37, "bonded": "C to 4 Ir; C to 2 Ir"}, "after": {"eV_against_the_top_on_the_structures_mesh": -1.46, "parting_O3–H4_Å": 4.77, "bonded": "C to 4 Ir; H to 1 Ir"}}, "at_the_top": {"bonds_to_the_slab_Å": {"C1–Ir(s)": [2.06, 2.09, 2.39, 2.44], "C2–Ir(s)": [2.11, 2.11]}, "own_bonds_Å": {"C1–C2": 1.44, "C2–O3": 1.28}, "bader_charge_e": -0.44, "bader_charges_e": {"C1": -0.3, "C2": 0.56, "O3": -0.98, "H4": 0.28}, "work_function_eV": {"clean": 5.81, "with_it": 5.92}, "d_band_centre_of_the_bonded_atoms_when_clean_eV": -2.02, "largest_move_of_a_slab_atom_Å": 0.1, "wavenumbers_cm-1": "1603i 136 171 197 309 326 398 582 683 861 1106 1479", "structure_Å": "C1 0.00 0.00 1.18; C2 -0.07 -1.38 1.57; O3 -0.28 -2.25 2.48; H4 -0.65 -3.30 1.68; Ir(s) -1.42 -1.58 -0.04; Ir(s) -1.37 1.14 0.09; Ir(s) 1.35 -1.60 0.02; Ir(s) 1.34 1.14 0.10"}}, "run_times": ["a search for a fragment's poses with the learned potential PET-MAD (84 atoms): 552 s on 16 vCPUs (AMD EPYC).", "a search for a step's saddles with the learned potential PET-MAD (84 atoms): 1,339 s on 16 vCPUs (AMD EPYC).", "rev-vdW-DF2 search for a saddle and its ends in our DFT code, with the learned potential PET-MAD choosing the steps (84 atoms): 1,099 s on 16 vCPUs (Intel Xeon).", "rev-vdW-DF2 relaxation of a slab in our DFT code (80 atoms): 58 s on 16 vCPUs (Intel Xeon).", "rev-vdW-DF2 single point on a slab in our DFT code, with a search for lower electronic states, 3 runs (80 to 84 atoms): 29 to 665 s each on 16 vCPUs (AMD EPYC).", "r²SCAN+rVV10 single point on a slab in our DFT code, with a search for lower electronic states, 2 runs (80 to 84 atoms): 193 to 460 s each on 16 vCPUs (AMD EPYC, Intel Xeon).", "optB88-vdW single point on a slab in our DFT code, with a search for lower electronic states, 2 runs (80 to 84 atoms): 49 to 432 s each on 16 vCPUs (AMD EPYC, Intel Xeon).", "RPBE single point on a slab in our DFT code, with a search for lower electronic states, 2 runs (80 to 84 atoms): 56 to 69 s each on 16 vCPUs (AMD EPYC).", "searches for saddles and their ends with a learned potential, and not DFT (84 atoms): 17 s on one shared H100.", "rev-vdW-DF2 force constants of an adsorbate by finite differences in our DFT code (84 atoms): 1,712 s on 16 vCPUs (Intel Xeon)."]}